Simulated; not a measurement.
{"formula": "La2Ti3O9", "space_group": "C2/m", "property": "spin–orbit splittings at the band edges", "method": {"name": "r²SCAN with spin–orbit coupling", "program": "dft", "known_error": "In our tests on 11 semiconductors with no atom heavier than tellurium, r²SCAN's split-off energies were typically 5% under the measured ones (in Carrier and Wei, arXiv:cond-mat/0403409), while its gaps are usually too narrow, and its spin splittings have had only one test against measurement (Sakano et al., arXiv:1205.3005)."}, "notes": ["The bands, and so the gap, were made self-consistent with spin–orbit coupling, with no atom moved.", "The crystal has an inversion, which with time reversal keeps every level twofold, so no band's spins are split.", "Coordinates of k are in the reciprocal axes of the conventional cell.", "The remaining notes are on the crystal's structure and ground state.", "The gap in r²SCAN is typically 20 to 30% too narrow, by our tests."], "structure": {"cell": {"a": 16.408, "b": 5.463, "c": 9.528, "beta": 125}, "sites": [["La", "2a", 0, 0, 0], ["La", "2d", 0, 0.5, 0.5], ["La", "4i", 0.1683, 0, 0.5017], ["Ti", "4i", 0.0907, 0, 0.76], ["Ti", "4i", 0.2477, 0, 0.2323], ["Ti", "4i", 0.4182, 0, 0.7553], ["O", "2b", 0, 0.5, 0], ["O", "2c", 0, 0, 0.5], ["O", "4i", 0.1543, 0, 0.9972], ["O", "4i", 0.3293, 0, 0.5001], ["O", "8j", 0.0083, 0.242, 0.2669], ["O", "8j", 0.1591, 0.2511, 0.7263], ["O", "8j", 0.1665, 0.2397, 0.2588]], "relaxed_in": "r²SCAN", "starting_structure": "a calculated one from the Materials Project"}, "values": {"r²SCAN_gap_without_the_coupling_eV": 2.48, "r²SCAN_gap_with_the_coupling_eV": 2.48, "valence_top_at": "zone-boundary point k = (1, 0, 0)", "conduction_bottom_at": "Γ", "valence_spin_splitting_meV": 0, "valence_spin_splitting_coefficient_α_eV_Å": 0, "conduction_spin_splitting_meV": 0, "conduction_spin_splitting_coefficient_α_eV_Å": 0}, "ground_state": {"method": "r²SCAN", "program": "dft", "energy_above_hull_meV_per_atom": 31, "magnetic_order": "none"}, "notes_on_the_results": {"notes": ["Without the coupling, neither edge is a threefold level that lies clear of the other bands, so no split-off energy is given."]}, "run_times": {"this_property": ["r²SCAN+SOC single point with band energies (28 atoms, 36 k-points, with a search for the band edges over many further k-points): 50 s on 16 vCPUs (AMD EPYC)."]}}